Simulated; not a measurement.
{"series": "Core levels after adsorption of CHF3 on monoclinic HfO₂(001)", "what_changes": "how the surface is ended", "about": "These values are gathered from the members' own records, and the series may have further members that aren't given here. A pair of members is compared in the methods that have both. The methods disagree on it if two put it in opposite orders, each by more than any stated margin, and it's otherwise too close to tell if one is within that margin. Signs are counted likewise. A percentage is null where the mean size is within the margin. Agreement between methods doesn't show that they're right.", "quantities": [{"quantity": "F 1s binding energy from the clean face's vacuum level, in eV", "methods_and_checks": ["Plane-wave PAW DFT in VASP 6.6.1, as the difference of total energies with and without a core hole, corrected on a surface for the hole's periodic images. Each functional takes the same structure, which r²SCAN+rVV10 in our DFT code relaxed, mostly from a learned potential's proposal. Each element's binding energies are tied to one measured line, so the functionals' agreement on their size shows little, and it's their changes between members that test them. The runs have a frozen core, and on our test molecules r²SCAN's 2p shifts of Al, Si, P and S were on average 6 to 7% larger than all-electron PySCF's, by up to 0.6 eV, and some metals' were off by as large a share or more. A small shift whose initial- and final-state parts nearly cancel can be off by a larger one. A member with unlike atoms of an element gives the sort that its note names. Unless the quantity names an element, that atom can be of another element from one member to the next, as the one that binds comes first. Outside metals each face has its own zero, its vacuum level, so a change of binding energy between faces includes that of their potentials, and spectra wouldn't show it as it stands. Members can differ in their site and coverage, and their own records have the known errors."], "members": [{"member": "bare monoclinic HfO₂(001)", "note": "1s of F in CHF3, bonded to C, and to Hf of the surface; its sort is unchecked against measurements", "r²SCAN": 694.91, "HSE06": 694.92, "PBEsol": 694.79}, {"member": "fluorinated monoclinic HfO₂(001), with 7.6 bridging F per nm²", "note": "1s of F in CHF3, bonded to C, and to Hf of the surface; its sort is unchecked against measurements", "r²SCAN": 693.9, "HSE06": 693.91, "PBEsol": 693.78}], "agreement": {"margin": 0.1, "all methods": {"on_each_member's_sign": {"agree": 2, "disagree": 0}, "on_each_pair's_order": {"agree": 1, "disagree": 0}}, "HSE06 against r²SCAN": {"on_each_member's_sign": {"agree": 2, "disagree": 0}, "on_each_pair's_order": {"agree": 1, "disagree": 0}, "mean_difference": 0.01, "mean_absolute_difference_as_percent_of_the_mean_size": 0.0, "mean_absolute_difference_in_changes_between_members_as_percent_of_their_mean_size": 0.0}, "PBEsol against r²SCAN": {"on_each_member's_sign": {"agree": 2, "disagree": 0}, "on_each_pair's_order": {"agree": 1, "disagree": 0}, "mean_difference": -0.12, "mean_absolute_difference_as_percent_of_the_mean_size": 0.0, "mean_absolute_difference_in_changes_between_members_as_percent_of_their_mean_size": 0.0}}}, {"quantity": "shift from free CHF3's F bonded to C, in eV", "methods_and_checks": ["Plane-wave PAW DFT in VASP 6.6.1, as the difference of total energies with and without a core hole, corrected on a surface for the hole's periodic images. Each functional takes the same structure, which r²SCAN+rVV10 in our DFT code relaxed, mostly from a learned potential's proposal. Each element's binding energies are tied to one measured line, so the functionals' agreement on their size shows little, and it's their changes between members that test them. The runs have a frozen core, and on our test molecules r²SCAN's 2p shifts of Al, Si, P and S were on average 6 to 7% larger than all-electron PySCF's, by up to 0.6 eV, and some metals' were off by as large a share or more. A small shift whose initial- and final-state parts nearly cancel can be off by a larger one. A member with unlike atoms of an element gives the sort that its note names. Unless the quantity names an element, that atom can be of another element from one member to the next, as the one that binds comes first. Outside metals each face has its own zero, its vacuum level, so a change of binding energy between faces includes that of their potentials, and spectra wouldn't show it as it stands. Members can differ in their site and coverage, and their own records have the known errors."], "members": [{"member": "bare monoclinic HfO₂(001)", "note": "1s of F in CHF3, bonded to C, and to Hf of the surface; counted from free CHF3's F bonded to C; its sort is unchecked against measurements", "r²SCAN": 0.36, "HSE06": 0.35, "PBEsol": 0.24}, {"member": "fluorinated monoclinic HfO₂(001), with 7.6 bridging F per nm²", "note": "1s of F in CHF3, bonded to C, and to Hf of the surface; counted from free CHF3's F bonded to C; its sort is unchecked against measurements", "r²SCAN": -0.66, "HSE06": -0.66, "PBEsol": -0.77}], "agreement": {"margin": 0.1, "all methods": {"on_each_member's_sign": {"agree": 2, "disagree": 0}, "on_each_pair's_order": {"agree": 1, "disagree": 0}}, "HSE06 against r²SCAN": {"on_each_member's_sign": {"agree": 2, "disagree": 0}, "on_each_pair's_order": {"agree": 1, "disagree": 0}, "mean_difference": -0.005, "mean_absolute_difference_as_percent_of_the_mean_size": 1.0, "mean_absolute_difference_in_changes_between_members_as_percent_of_their_mean_size": 1.0}, "PBEsol against r²SCAN": {"on_each_member's_sign": {"agree": 2, "disagree": 0}, "on_each_pair's_order": {"agree": 1, "disagree": 0}, "mean_difference": -0.115, "mean_absolute_difference_as_percent_of_the_mean_size": 22.5, "mean_absolute_difference_in_changes_between_members_as_percent_of_their_mean_size": 1.0}}}, {"quantity": "C 1s binding energy from the clean face's vacuum level, in eV", "methods_and_checks": ["Plane-wave PAW DFT in VASP 6.6.1, as the difference of total energies with and without a core hole, corrected on a surface for the hole's periodic images. Each functional takes the same structure, which r²SCAN+rVV10 in our DFT code relaxed, mostly from a learned potential's proposal. Each element's binding energies are tied to one measured line, so the functionals' agreement on their size shows little, and it's their changes between members that test them. The runs have a frozen core, and on our test molecules r²SCAN's 2p shifts of Al, Si, P and S were on average 6 to 7% larger than all-electron PySCF's, by up to 0.6 eV, and some metals' were off by as large a share or more. A small shift whose initial- and final-state parts nearly cancel can be off by a larger one. A member with unlike atoms of an element gives the sort that its note names. Unless the quantity names an element, that atom can be of another element from one member to the next, as the one that binds comes first. Outside metals each face has its own zero, its vacuum level, so a change of binding energy between faces includes that of their potentials, and spectra wouldn't show it as it stands. Members can differ in their site and coverage, and their own records have the known errors."], "members": [{"member": "bare monoclinic HfO₂(001)", "note": "1s of C in CHF3, bonded to H and 3 F; its own record has a doubt; its sort is unchecked against measurements. Its energy was slow to settle, probably as electrons drifted into a level that the hole pulls down, so every functional's value may include some or all of that transfer.", "HSE06": 299.4, "PBEsol": 298.76}, {"member": "fluorinated monoclinic HfO₂(001), with 7.6 bridging F per nm²", "note": "1s of C in CHF3, bonded to H and 3 F; its own record has a doubt; its sort is unchecked against measurements. Its energy was slow to settle, probably as electrons drifted into a level that the hole pulls down, so every functional's value may include some or all of that transfer.", "HSE06": 298.48, "PBEsol": 297.91}]}, {"quantity": "shift from free CHF3's C bonded to H and 3 F, in eV", "methods_and_checks": ["Plane-wave PAW DFT in VASP 6.6.1, as the difference of total energies with and without a core hole, corrected on a surface for the hole's periodic images. Each functional takes the same structure, which r²SCAN+rVV10 in our DFT code relaxed, mostly from a learned potential's proposal. Each element's binding energies are tied to one measured line, so the functionals' agreement on their size shows little, and it's their changes between members that test them. The runs have a frozen core, and on our test molecules r²SCAN's 2p shifts of Al, Si, P and S were on average 6 to 7% larger than all-electron PySCF's, by up to 0.6 eV, and some metals' were off by as large a share or more. A small shift whose initial- and final-state parts nearly cancel can be off by a larger one. A member with unlike atoms of an element gives the sort that its note names. Unless the quantity names an element, that atom can be of another element from one member to the next, as the one that binds comes first. Outside metals each face has its own zero, its vacuum level, so a change of binding energy between faces includes that of their potentials, and spectra wouldn't show it as it stands. Members can differ in their site and coverage, and their own records have the known errors."], "members": [{"member": "bare monoclinic HfO₂(001)", "note": "1s of C in CHF3, bonded to H and 3 F; counted from free CHF3's C bonded to H and 3 F; its own record has a doubt; its sort is unchecked against measurements. Its energy was slow to settle, probably as electrons drifted into a level that the hole pulls down, so every functional's value may include some or all of that transfer.", "HSE06": 0.15, "PBEsol": -0.09}, {"member": "fluorinated monoclinic HfO₂(001), with 7.6 bridging F per nm²", "note": "1s of C in CHF3, bonded to H and 3 F; counted from free CHF3's C bonded to H and 3 F; its own record has a doubt; its sort is unchecked against measurements. Its energy was slow to settle, probably as electrons drifted into a level that the hole pulls down, so every functional's value may include some or all of that transfer.", "HSE06": -0.77, "PBEsol": -0.95}]}, {"quantity": "shift from the substrate's own line, of a surface atom that the species has changed, in eV", "methods_and_checks": ["Plane-wave PAW DFT in VASP 6.6.1, as the difference of total energies with and without a core hole, corrected on a surface for the hole's periodic images. Each functional takes the same structure, which r²SCAN+rVV10 in our DFT code relaxed, mostly from a learned potential's proposal. Each element's binding energies are tied to one measured line, so the functionals' agreement on their size shows little, and it's their changes between members that test them. The runs have a frozen core, and on our test molecules r²SCAN's 2p shifts of Al, Si, P and S were on average 6 to 7% larger than all-electron PySCF's, by up to 0.6 eV, and some metals' were off by as large a share or more. A small shift whose initial- and final-state parts nearly cancel can be off by a larger one. A member with unlike atoms of an element gives the sort that its note names. Unless the quantity names an element, that atom can be of another element from one member to the next, as the one that binds comes first. Outside metals each face has its own zero, its vacuum level, so a change of binding energy between faces includes that of their potentials, and spectra wouldn't show it as it stands. Members can differ in their site and coverage, and their own records have the known errors."], "members": [{"member": "bare monoclinic HfO₂(001)", "note": "4f7/2 of surface Hf bonded to 5 O, and to F of the species; the mean of 1 at -0.10 and 1 at 0.28 in r²SCAN; its sort is unchecked against measurements", "r²SCAN": 0.09, "HSE06": 0.1, "PBEsol": 0.11}, {"member": "fluorinated monoclinic HfO₂(001), with 7.6 bridging F per nm²", "note": "4f7/2 of surface Hf bonded to 4 O and 2 F, and to F of the species; its sort is unchecked against measurements", "r²SCAN": 0.23, "HSE06": 0.25, "PBEsol": 0.24}], "agreement": {"margin": 0.1, "all methods": {"on_each_member's_sign": {"agree": 1, "disagree": 0, "too_close_to_tell": 1}, "on_each_pair's_order": {"agree": 1, "disagree": 0}}, "HSE06 against r²SCAN": {"on_each_member's_sign": {"agree": 1, "disagree": 0, "too_close_to_tell": 1}, "on_each_pair's_order": {"agree": 1, "disagree": 0}, "mean_difference": 0.015, "mean_absolute_difference_as_percent_of_the_mean_size": 9.4, "mean_absolute_difference_in_changes_between_members_as_percent_of_their_mean_size": 7.1}, "PBEsol against r²SCAN": {"on_each_member's_sign": {"agree": 1, "disagree": 0, "too_close_to_tell": 1}, "on_each_pair's_order": {"agree": 1, "disagree": 0}, "mean_difference": 0.015, "mean_absolute_difference_as_percent_of_the_mean_size": 9.4, "mean_absolute_difference_in_changes_between_members_as_percent_of_their_mean_size": 7.1}}}]}